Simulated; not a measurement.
{"series": "H beside Sn on the In site of amorphous In₃GaZn₂O₈ in a stack of amorphous HfO₂ on amorphous In₃GaZn₂O₈, by its depth at interface 1, amorphous In₃GaZn₂O₈ under amorphous HfO₂", "what_changes": "its depth, and with it the local bonds and strain, which differ from site to site", "about": "These values are gathered from the members' own records, and the series may have further members that aren't given here. A pair of members is compared in the methods that have both. The methods disagree on it if two put it in opposite orders, each by more than any stated margin, and it's otherwise too close to tell if one is within that margin. Signs are counted likewise. A percentage is null where the mean size is within the margin. Agreement between methods doesn't show that they're right.", "quantities": [{"quantity": "the binding energy against the free atoms or radicals, in eV, with the Fermi level at mid-gap in amorphous In₃GaZn₂O₈", "methods_and_checks": ["Plane-wave PAW DFT, with waves that fade out about a cutoff of 510 eV and end at 561, the one k-point (¼, ¼, ¼) and 0.01 eV of Gaussian smearing. The meta-GGA r²SCAN and the screened hybrid HSE06 each relaxed all the atoms, at a fixed lattice. The learned potential PET-MAD proposed the forms. Each defect is in its lowest held charge, and a group such as OH is whole unless a note says otherwise. A layer's band edges are calculated apart, in the same functional on a k-mesh, and lined up by the potential at its inner atoms. They are the bulk material's, and lack a thin layer's confinement, though a monolayer's are those of the lone sheet. A crystal's have r²SCAN's shift from spin–orbit coupling, which nothing else has, and a glass's lie in the tails of its bands. Against 10 measured activation energies of H₂'s reaction with dangling bonds and of the H's loss, with zero-point terms, HSE06 was 0.35 eV off on average (16% of their size). That missed our marks, but beat predicting no change between like cases. The others' mean misses were: HISS 0.36 eV (17%), r²SCAN 0.39 eV (18%). At the Si and Ge of a channel, its barriers counted from H₂ in the gas were on average 0.33 eV too low (21%), and its energies to free an H atom 0.48 eV too high (18%). Some of the measured barriers count from H₂ dissolved in the oxide, which could move that first error by 0.1 eV (6%) either way. Those are all in Si, SiGe, SiC or SiO₂, and no other material's, passivant's or step's energy was checked. r²SCAN's anharmonic X–H stretches were on average 2.6% from 12 measured ones, some of them on free surfaces. That failed our check, as it did no better between like cases than predicting no change. Against 10 measured levels of dangling bonds at Si and SiC under SiO₂, HSE06 was 0.58 eV off on average (28% of the gap). That failed our check, as it did no better between like cases than predicting no change. On Si its +1/0 levels were on average 0.31 eV too low (28%), and its 0/−1 levels 0.13 eV too high (12%). On SiC those of a C adatom over a second-layer C, which may not be the measured centre, were 2.01 eV too high (62%). Against 46 measured levels of main-group defects in bulk crystals, placed in the middle of such stacks' channels, HSE06 gave a value for 43, and was 0.13 eV off on average (7% of the gap). That missed our marks, but beat predicting no change between like cases. Against 24 measured levels of transition metals placed likewise, HSE06 was 0.18 eV off on average (13% of the gap). That passed our check. Against 9 measured levels in insulators, which are less surely assigned, HSE06 gave a value for 7, and was 0.54 eV off on average (8% of the insulator's calculated gap), mostly too low. That missed our marks, but beat predicting no change between like cases. Against 36 measured valence offsets at insulators, HSE06 was 0.73 eV off on average (36% of their size), mostly too low. That missed our marks, but beat predicting no change between like cases. HSE06's isotropic hyperfine couplings were a median of 22% from 9 measured ones. That missed our marks, but beat predicting no change between like cases."], "members": [{"member": "at a depth of 1.5 Å (In15, which was bonded to five O)", "note": "At mid-gap HSE06 has the charge +1 when bare, and +2 with the passivant.", "HSE06": 4.01, "HISS": 4.15, "r²SCAN": 3.62}, {"member": "at a depth of 3.1 Å (In5, which was bonded to five O)", "note": "At mid-gap HSE06 has the charge +1 when bare, and +2 with the passivant.", "HSE06": 3.67, "HISS": 3.75, "r²SCAN": 3.35}, {"member": "at a depth of 6.6 Å (In4, which was bonded to six O)", "note": "At mid-gap HSE06 has the charge +1 when bare, and +2 with the passivant.", "HSE06": 3.98, "HISS": 4.02, "r²SCAN": 3.7}], "agreement": {"margin": 0.05, "all methods": {"on_each_member's_sign": {"agree": 3, "disagree": 0}, "on_each_pair's_order": {"agree": 2, "disagree": 1}}, "HISS against HSE06": {"on_each_member's_sign": {"agree": 3, "disagree": 0}, "on_each_pair's_order": {"agree": 2, "disagree": 0, "too_close_to_tell": 1}, "mean_difference": 0.0867, "mean_absolute_difference_as_percent_of_the_mean_size": 2.2, "mean_absolute_difference_in_changes_between_members_as_percent_of_their_mean_size": 29.4}, "r²SCAN against HSE06": {"on_each_member's_sign": {"agree": 3, "disagree": 0}, "on_each_pair's_order": {"agree": 2, "disagree": 0, "too_close_to_tell": 1}, "mean_difference": -0.33, "mean_absolute_difference_as_percent_of_the_mean_size": 8.5, "mean_absolute_difference_in_changes_between_members_as_percent_of_their_mean_size": 32.4}}}, {"quantity": "the energy that passivation takes up, in eV, with atoms exchanged with their elements and the Fermi level at mid-gap in amorphous In₃GaZn₂O₈", "methods_and_checks": ["Plane-wave PAW DFT, with waves that fade out about a cutoff of 510 eV and end at 561, the one k-point (¼, ¼, ¼) and 0.01 eV of Gaussian smearing. The meta-GGA r²SCAN and the screened hybrid HSE06 each relaxed all the atoms, at a fixed lattice. The learned potential PET-MAD proposed the forms. Each defect is in its lowest held charge, and a group such as OH is whole unless a note says otherwise. A layer's band edges are calculated apart, in the same functional on a k-mesh, and lined up by the potential at its inner atoms. They are the bulk material's, and lack a thin layer's confinement, though a monolayer's are those of the lone sheet. A crystal's have r²SCAN's shift from spin–orbit coupling, which nothing else has, and a glass's lie in the tails of its bands. Against 10 measured activation energies of H₂'s reaction with dangling bonds and of the H's loss, with zero-point terms, HSE06 was 0.35 eV off on average (16% of their size). That missed our marks, but beat predicting no change between like cases. The others' mean misses were: HISS 0.36 eV (17%), r²SCAN 0.39 eV (18%). At the Si and Ge of a channel, its barriers counted from H₂ in the gas were on average 0.33 eV too low (21%), and its energies to free an H atom 0.48 eV too high (18%). Some of the measured barriers count from H₂ dissolved in the oxide, which could move that first error by 0.1 eV (6%) either way. Those are all in Si, SiGe, SiC or SiO₂, and no other material's, passivant's or step's energy was checked. r²SCAN's anharmonic X–H stretches were on average 2.6% from 12 measured ones, some of them on free surfaces. That failed our check, as it did no better between like cases than predicting no change. Against 10 measured levels of dangling bonds at Si and SiC under SiO₂, HSE06 was 0.58 eV off on average (28% of the gap). That failed our check, as it did no better between like cases than predicting no change. On Si its +1/0 levels were on average 0.31 eV too low (28%), and its 0/−1 levels 0.13 eV too high (12%). On SiC those of a C adatom over a second-layer C, which may not be the measured centre, were 2.01 eV too high (62%). Against 46 measured levels of main-group defects in bulk crystals, placed in the middle of such stacks' channels, HSE06 gave a value for 43, and was 0.13 eV off on average (7% of the gap). That missed our marks, but beat predicting no change between like cases. Against 24 measured levels of transition metals placed likewise, HSE06 was 0.18 eV off on average (13% of the gap). That passed our check. Against 9 measured levels in insulators, which are less surely assigned, HSE06 gave a value for 7, and was 0.54 eV off on average (8% of the insulator's calculated gap), mostly too low. That missed our marks, but beat predicting no change between like cases. Against 36 measured valence offsets at insulators, HSE06 was 0.73 eV off on average (36% of their size), mostly too low. That missed our marks, but beat predicting no change between like cases. HSE06's isotropic hyperfine couplings were a median of 22% from 9 measured ones. That missed our marks, but beat predicting no change between like cases."], "members": [{"member": "at a depth of 1.5 Å (In15, which was bonded to five O)", "note": "At mid-gap HSE06 has the charge +1 when bare, and +2 with the passivant.", "HSE06": -1.74, "HISS": -1.89, "r²SCAN": -1.29}, {"member": "at a depth of 3.1 Å (In5, which was bonded to five O)", "note": "At mid-gap HSE06 has the charge +1 when bare, and +2 with the passivant.", "HSE06": -1.4, "HISS": -1.49, "r²SCAN": -1.01}, {"member": "at a depth of 6.6 Å (In4, which was bonded to six O)", "note": "At mid-gap HSE06 has the charge +1 when bare, and +2 with the passivant.", "HSE06": -1.72, "HISS": -1.76, "r²SCAN": -1.37}], "agreement": {"margin": 0.05, "all methods": {"on_each_member's_sign": {"agree": 3, "disagree": 0}, "on_each_pair's_order": {"agree": 2, "disagree": 1}}, "HISS against HSE06": {"on_each_member's_sign": {"agree": 3, "disagree": 0}, "on_each_pair's_order": {"agree": 2, "disagree": 0, "too_close_to_tell": 1}, "mean_difference": -0.0933, "mean_absolute_difference_as_percent_of_the_mean_size": 5.8, "mean_absolute_difference_in_changes_between_members_as_percent_of_their_mean_size": 32.4}, "r²SCAN against HSE06": {"on_each_member's_sign": {"agree": 3, "disagree": 0}, "on_each_pair's_order": {"agree": 2, "disagree": 0, "too_close_to_tell": 1}, "mean_difference": 0.397, "mean_absolute_difference_as_percent_of_the_mean_size": 24.5, "mean_absolute_difference_in_changes_between_members_as_percent_of_their_mean_size": 29.4}}}]}